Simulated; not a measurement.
{"formula": "Mg2Al2S5", "space_group": "P-3m1", "property": "infrared spectrum", "method": {"name": "r²SCAN+rVV10, from the harmonic vibrations at Γ and the Born charges, with the response to a field in r²SCAN", "program": "dft", "known_error": "In our tests of r²SCAN on 200 measured infrared and Raman lines of 41 crystals, half of the frequencies were within 1.6% and nine in ten within 7%, soft ones worst, but no intensity was compared with a measurement."}, "notes": ["By symmetry, the optical modes are 4A1g + 4Eg, seen in Raman spectra alone; and 4A2u + 4Eu, seen in infrared spectra alone.", "Only a few kinds of bond are examined in naming a mode's motion, so it may also stretch others.", "The lines are at their harmonic, transverse frequencies. Stability away from Γ wasn't calculated. Intensities are areas, averaged over directions and for a mole of the formula as it's written. A relative one has the largest as 100, and is null where symmetry forbids the line. Brackets give the direction of the field that is absorbed. Only the main shares of the kinetic energy are given.", "The remaining notes are on the crystal's structure and ground state.", "The gap in r²SCAN+rVV10 is typically 20 to 30% too narrow, by our tests."], "caution": "Some of these results are doubtful; see the notes after them.", "structure": {"cell": {"a": 3.683, "c": 15.205}, "sites": [["Mg", "2d", "1/3", "2/3", 0.0992], ["Al", "2d", "1/3", "2/3", 0.6692], ["S", "1a", 0, 0, 0], ["S", "2d", "1/3", "2/3", 0.3934], ["S", "2d", "1/3", "2/3", 0.811]], "relaxed_in": "r²SCAN+rVV10", "starting_structure": "a calculated one, made by putting other elements into a structure from the Materials Project or the Crystallography Open Database and relaxing it with the learned potential PET-OMat"}, "values": {"infrared_active_lines": 8, "strongest_line_cm-1": 364, "its_intensity_km_per_mol": 1602, "total_intensity_km_per_mol": 4219, "highest_polar_longitudinal_frequency_cm-1": 596, "lines": [{"frequency_cm-1": 54, "symmetry": "Eg", "relative_intensity": null, "raman_active": true, "kinetic_energy": "S 56%, Al 42%"}, {"frequency_cm-1": 69, "symmetry": "Eu (⊥ c)", "relative_intensity": 1, "raman_active": false, "kinetic_energy": "S 57%, Al 25%, Mg 18%"}, {"frequency_cm-1": 109, "symmetry": "Eg", "relative_intensity": null, "raman_active": true, "kinetic_energy": "S 65%, Mg 31%"}, {"frequency_cm-1": 110, "symmetry": "A1g", "relative_intensity": null, "raman_active": true, "kinetic_energy": "S 67%, Al 28%"}, {"frequency_cm-1": 176, "symmetry": "Eu (⊥ c)", "relative_intensity": 3, "raman_active": false, "kinetic_energy": "S 100%"}, {"frequency_cm-1": 201, "symmetry": "A2u (∥ c)", "relative_intensity": 1, "raman_active": false, "kinetic_energy": "S 69%, Mg 26%"}, {"frequency_cm-1": 267, "symmetry": "Eg", "relative_intensity": null, "raman_active": true, "kinetic_energy": "Mg 67%, S 33%"}, {"frequency_cm-1": 271, "symmetry": "Eu (⊥ c)", "relative_intensity": 85, "raman_active": false, "kinetic_energy": "Mg 63%, S 37%"}, {"frequency_cm-1": 296, "symmetry": "A1g", "relative_intensity": null, "raman_active": true, "kinetic_energy": "S 68%, Mg 30%"}, {"frequency_cm-1": 313, "symmetry": "A2u (∥ c)", "relative_intensity": 15, "raman_active": false, "kinetic_energy": "S 81%"}, {"frequency_cm-1": 364, "symmetry": "Eu (⊥ c)", "relative_intensity": 100, "raman_active": false, "kinetic_energy": "Al 54%, S 46%", "motion": "stretches Al–S"}, {"frequency_cm-1": 365, "symmetry": "Eg", "relative_intensity": null, "raman_active": true, "kinetic_energy": "Al 54%, S 46%", "motion": "stretches Al–S"}, {"frequency_cm-1": 370, "symmetry": "A2u (∥ c)", "relative_intensity": 21, "raman_active": false, "kinetic_energy": "S 50%, Mg 46%"}, {"frequency_cm-1": 384, "symmetry": "A1g", "relative_intensity": null, "raman_active": true, "kinetic_energy": "Mg 64%, S 25%"}, {"frequency_cm-1": 558, "symmetry": "A2u (∥ c)", "relative_intensity": 37, "raman_active": false, "kinetic_energy": "Al 61%, S 38%", "motion": "stretches Al–S"}, {"frequency_cm-1": 595, "symmetry": "A1g", "relative_intensity": null, "raman_active": true, "kinetic_energy": "Al 59%, S 40%", "motion": "stretches Al–S"}]}, "ground_state": {"method": "r²SCAN+rVV10", "program": "dft", "energy_above_hull_meV_per_atom": 29, "magnetic_order": "none"}, "notes_on_the_results": {"notes": ["The second strongest line, at 271 cm⁻¹, is 85% as strong as the strongest, so a small error could make them change places.", "The Born charges, as means over directions and each element's atoms, are 2.19 for Mg, 2.51 for Al and −1.88 for S. A line's dipole needn't follow from the mean Born charges, since their principal values run from −2.35 to −1.06 for S."]}, "run_times": {"this_property": ["r²SCAN+rVV10 finite-difference Γ-point phonons with their ground state (9 atoms, 144 k-points): 20 s on 16 vCPUs (AMD EPYC).", "r²SCAN DFPT permittivity and Born charges with their ground state (9 atoms, 144 k-points, further k-points of its own for the field's response): 79 s on 4 vCPUs (AMD EPYC 7R43).", "Together these used 11 vCPU-minutes."]}}